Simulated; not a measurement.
{"material": "Ba₀.₅Sr₀.₅HfO₃/Ba₀.₅Pb₀.₅Zr₀.₅Sn₀.₅O₃ on Ba₀.₅Sr₀.₅HfO₃(001)", "family": "junctions of perovskite oxides", "design": {"substrate": "Ba0.5Sr0.5HfO3", "face": "001", "first": "Ba0.5Sr0.5HfO3", "second": "Ba0.5Pb0.5Zr0.5Sn0.5O3"}, "junction": "Ba₀.₅Sr₀.₅HfO₃/Ba₀.₅Pb₀.₅Zr₀.₅Sn₀.₅O₃ on Ba₀.₅Sr₀.₅HfO₃(001)", "structure": "perovskite", "substrate": "Ba₀.₅Sr₀.₅HfO₃", "face": "(001)", "method": {"program": "dft", "version": "0.2.0 for most permittivities and relaxations of superlattices", "settings": "PAW at 520 eV. Each layer is relaxed in r²SCAN as a strained bulk crystal. Its band edges are those of a dielectric-dependent hybrid, which is PBE0 with its share of exact exchange set once to the inverse of the layer's electronic permittivity in r²SCAN. r²SCAN adds the shifts from a finer k-mesh and from spin–orbit coupling. The potentials at the atoms of an r²SCAN superlattice line up the two layers, whose middles are held while the interfaces relax, and the barriers are the mean of its two interfaces'."}, "check_against_measurements": {"summary": "The barrier for holes was compared with five measured junctions (Schafranek et al., 2011; Treske et al., 2015; Baniecki et al., 2017; Kim et al., 2019; Hoffmann et al., 2026), which are too few for a verdict. Two of the five are photoemission values that their authors think 0.3 and 0.4 eV too small, and two more junctions were left out since laboratories disagree. Its mean error was 0.58 eV in a value, more than the measured values' mean size of 0.34 eV, and 0.43 eV in a change between two junctions, which beats predicting no change (0.73 eV) only through one of the five. Two barriers calculated as 1.1 eV were measured as 0.16 and 0.30 eV, and one calculated as −0.54 eV as 0.15 eV. HSE06, which hadn't been chosen beforehand, did better on the same five, with 0.37 eV in a value and 0.16 eV in a change. The barrier for electrons did worse than predicting no change, with a mean error of 1.2 eV on six junctions, whose values were derived from valence offsets and gaps, or from tunnelling fits that their authors call underestimates (Kim et al., 2017 and 2019; Cho et al., 2021). Alloys and the gaps are unchecked.", "properties": {"barrier for holes": {"bar": "missed, with too few cases, an error in a change of 0.43 eV, against a bar of 0.35 and 0.73 for predicting no change, and an error in a value of 0.58 eV, against a bar of 0.17", "least_change_taken_as_resolved": "0.75 eV"}}, "failed": {"barrier for electrons": "an error in a change of 0.83 eV, against a bar of 0.13 and 0.27 for predicting no change"}}, "warnings": "An alloy is one small ordered cell, the interfaces are undoped, and the atoms don't vibrate. Whether a layer could be grown, or would relax its strain, separate or take another structure, is untested. Each bulk layer keeps a centre of inversion, so a ferroelectric is calculated unpolarised. The superlattice's free planes can polarise. In five junctions with a titanate, barring their moves in the plane changed the r²SCAN line-up by up to 0.05 eV. Relaxed in the DFT code's r²SCAN, eleven alloys' lattice constants lay from 0.1% below to 0.8% above the interpolated ones, so an alloy's strains can be out by that much. Two B cations in equal amounts are in rock-salt order, whose gap may be far from a random alloy's. The layers share an AO plane at one interface and a BO₂ plane at the other, and the barriers are the mean of the two. Those planes leave no charge even where the cations' valences differ, so any electron gas is left out.", "definitions": "The barrier for electrons is the second layer's conduction edge less the first's, and that for holes is the first's valence edge less the second's. Of the four methods, the last is the result, and the only one that the check against measurements speaks of. The substrate only sets the lattice in the plane. Strain is positive under tension, against a lattice that in an alloy is interpolated linearly between calculated ones.", "barriers_from_the_first_layer_into_the_second_eV": {"r²SCAN": {"electrons": -0.02, "holes": -0.281}, "HSE06": {"electrons": -0.1, "holes": -0.47}, "dielectric-dependent hybrid": {"electrons": -0.217, "holes": -0.642}, "that hybrid with spin–orbit coupling": {"electrons": -0.77, "holes": -0.646}}, "calculated_alignment": "straddling (type I)", "layers": [{"material": "Ba₀.₅Sr₀.₅HfO₃", "is_an_ordered_model_of_an_alloy": true, "strains_along_the_cell_vectors_in_the_plane_percent": [0.0, 0.0], "principal_strains_in_the_plane_percent": [0.0, 0.0], "strain_along_the_growth_percent": 0.06, "mean_bonds_A": {"Hf–O": 2.083}, "mean_B_O_B_angles_degrees": {"in the plane": 167.6, "across the plane": 164.3}, "electronic_permittivity_r2scan": 4.21, "share_of_exact_exchange": 0.237, "orbitals_of_the_edges_r2scan": {"valence": {"O 2p": 0.997}, "conduction": {"O 2p": 0.016, "Hf 5d": 0.984}}, "gap_eV": {"r²SCAN": 4.418, "HSE06": 5.423, "dielectric-dependent hybrid": 6.058, "that hybrid with spin–orbit coupling": 6.0}, "structure_before_relaxing_A": {"symbols": ["O", "O", "O", "O", "O", "O", "O", "O", "O", "O", "O", "O", "Hf", "Hf", "Hf", "Hf", "Ba", "Sr", "Ba", "Sr"], "cell": [[5.844, 0.0, 0.0], [0.0, 5.844, 0.0], [0.0, 0.0, 8.264]], "positions": [[1.3149, 1.6071, -0.206617], [4.2369, 1.3149, 0.206617], [1.6071, 4.5291, -0.206617], [4.5291, 4.2369, 0.206617], [0.292177, 0.0, 2.066], [2.629823, 2.922, 2.066], [1.3149, 1.6071, 4.338617], [4.2369, 1.3149, 3.925383], [1.6071, 4.5291, 4.338617], [4.5291, 4.2369, 3.925383], [-0.292177, 0.0, 6.198], [3.214177, 2.922, 6.198], [0.0, 0.0, 0.0], [2.922, 2.922, 0.0], [0.0, 0.0, 4.132], [2.922, 2.922, 4.132], [2.922, 0.0, 2.066], [0.0, 2.922, 2.066], [2.922, 0.0, 6.198], [0.0, 2.922, 6.198]]}, "structure_after_relaxing_A": {"symbols": ["O", "O", "O", "O", "O", "O", "O", "O", "O", "O", "O", "O", "Hf", "Hf", "Hf", "Hf", "Ba", "Sr", "Ba", "Sr"], "cell": [[5.844, 0.0, 0.0], [0.0, 5.844, 0.0], [0.0, 0.0, 8.269036]], "positions": [[1.339058, 1.582951, 7.994732], [4.294497, 1.372496, 0.001668], [1.549503, 4.471504, 8.267368], [4.504942, 4.261049, 0.274304], [0.161336, 0.234651, 2.067259], [2.685296, 2.762743, 2.067259], [1.339058, 1.582951, 4.408822], [4.294497, 1.372496, 4.13285], [1.549503, 4.471504, 4.136186], [4.504942, 4.261049, 3.860214], [5.682664, -0.234651, 6.201777], [3.158704, 3.081257, 6.201777], [-0.0, -0.0, 0.0], [2.922, 2.922, 0.0], [-0.0, -0.0, 4.134518], [2.922, 2.922, 4.134518], [2.949366, -0.027577, 2.067259], [0.038569, 2.882416, 2.067259], [2.894634, 0.027577, 6.201777], [-0.038569, 2.961584, 6.201777]]}}, {"material": "Ba₀.₅Pb₀.₅Zr₀.₅Sn₀.₅O₃", "is_an_ordered_model_of_an_alloy": true, "strains_along_the_cell_vectors_in_the_plane_percent": [-0.07, -0.07], "principal_strains_in_the_plane_percent": [-0.07, -0.07], "strain_along_the_growth_percent": 0.63, "mean_bonds_A": {"Zr–O": 2.094, "Sn–O": 2.066}, "mean_B_O_B_angles_degrees": {"in the plane": 171.4, "across the plane": 166.6}, "electronic_permittivity_r2scan": 4.88, "share_of_exact_exchange": 0.205, "orbitals_of_the_edges_r2scan": {"valence": {"O 2p": 0.771, "Pb 6s": 0.211, "Pb 6p": 0.009}, "conduction": {"O 2s": 0.19, "O 2p": 0.101, "Zr 5s": 0.015, "Zr 4d": 0.197, "Sn 5s": 0.178, "Ba 5p": 0.009, "Pb 6p": 0.307}}, "gap_eV": {"r²SCAN": 4.117, "HSE06": 4.853, "dielectric-dependent hybrid": 5.199, "that hybrid with spin–orbit coupling": 4.584}, "structure_before_relaxing_A": {"symbols": ["O", "O", "O", "O", "O", "O", "O", "O", "O", "O", "O", "O", "Zr", "Sn", "Sn", "Zr", "Ba", "Pb", "Ba", "Pb"], "cell": [[5.844, 0.0, 0.0], [0.0, 5.844, 0.0], [0.0, 0.0, 8.274396]], "positions": [[1.3149, 1.6071, -0.206843], [4.2369, 1.3149, 0.206843], [1.6071, 4.5291, -0.206843], [4.5291, 4.2369, 0.206843], [0.292224, 0.0, 2.068599], [2.629776, 2.922, 2.068599], [1.3149, 1.6071, 4.344041], [4.2369, 1.3149, 3.930355], [1.6071, 4.5291, 4.344041], [4.5291, 4.2369, 3.930355], [-0.292224, 0.0, 6.205797], [3.214224, 2.922, 6.205797], [0.0, 0.0, 0.0], [2.922, 2.922, 0.0], [0.0, 0.0, 4.137198], [2.922, 2.922, 4.137198], [2.922, 0.0, 2.068599], [0.0, 2.922, 2.068599], [2.922, 0.0, 6.205797], [0.0, 2.922, 6.205797]]}, "structure_after_relaxing_A": {"symbols": ["O", "O", "O", "O", "O", "O", "O", "O", "O", "O", "O", "O", "Zr", "Sn", "Sn", "Zr", "Ba", "Pb", "Ba", "Pb"], "cell": [[5.844, 0.0, 0.0], [0.0, 5.844, 0.0], [0.00147, -0.006544, 8.32291]], "positions": [[1.544611, 1.390251, 8.318225], [4.435309, 1.531633, 0.138484], [1.410161, 4.305823, 8.184426], [4.300858, 4.447205, 0.004685], [0.107076, -0.221415, 2.09777], [2.700166, 3.023734, 2.066229], [1.560956, 1.34097, 4.163041], [4.49496, 1.549971, 4.022127], [1.35051, 4.287485, 4.300783], [4.284514, 4.496486, 4.159869], [5.738394, 0.214871, 6.22514], [3.145304, 2.813722, 6.256681], [0.0, -0.0, -0.0], [2.922, 2.922, -0.0], [0.000735, -0.003272, 4.161455], [2.922735, 2.918728, 4.161455], [2.957304, 0.033511, 2.075905], [0.178369, 3.10172, 2.084545], [2.888166, -0.040055, 6.247005], [-0.176899, 2.735736, 6.238366]]}}], "superlattice": {"thicknesses_A": {"Ba₀.₅Pb₀.₅Zr₀.₅Sn₀.₅O₃": 22.9, "Ba₀.₅Sr₀.₅HfO₃": 26.9}, "atoms_held": [1, 3, 6, 8, 11, 14, 17, 20, 23, 26, 29, 31, 34, 36, 39, 42, 45, 48, 51, 53, 56, 59, 63, 66, 70, 73, 76, 79, 82, 85, 89, 92, 95, 98, 102, 105, 108, 111, 115, 118], "structure_before_relaxing_A": {"symbols": ["O", "O", "O", "O", "O", "O", "O", "O", "O", "O", "O", "O", "O", "O", "O", "O", "O", "O", "O", "O", "O", "O", "O", "O", "O", "O", "O", "O", "O", "O", "O", "O", "O", "Zr", "Zr", "Zr", "Sn", "Sn", "Sn", "Sn", "Sn", "Zr", "Zr", "Zr", "Ba", "Ba", "Ba", "Pb", "Pb", "Pb", "Ba", "Ba", "Pb", "Pb", "Pb", "O", "O", "O", "O", "O", "O", "O", "O", "O", "O", "O", "O", "O", "O", "O", "O", "O", "O", "O", "O", "O", "O", "O", "O", "O", "O", "O", "O", "O", "O", "O", "O", "O", "O", "O", "O", "O", "O", "O", "Hf", "Hf", "Hf", "Hf", "Hf", "Hf", "Hf", "Hf", "Hf", "Hf", "Hf", "Hf", "Hf", "Ba", "Ba", "Ba", "Sr", "Sr", "Sr", "Ba", "Ba", "Ba", "Ba", "Sr", "Sr", "Sr"], "cell": [[5.844, 0.0, 0.0], [0.0, 5.844, 0.0], [0.004042, -0.017996, 49.76237]], "positions": [[1.547184, 1.378799, 49.757684], [1.544611, 1.390251, 8.318225], [1.546081, 1.383707, 16.641135], [4.436779, 1.525089, 8.461394], [4.438249, 1.518545, 16.784304], [1.412734, 4.294371, 49.623885], [1.410161, 4.305823, 8.184426], [1.411631, 4.299279, 16.507336], [4.302328, 4.440661, 8.327595], [4.303798, 4.434117, 16.650505], [0.107076, 5.622585, 2.09777], [0.108546, 5.616041, 10.42068], [0.110016, 5.609497, 18.74359], [2.700166, 3.023734, 2.066229], [2.701636, 3.01719, 10.389139], [2.703106, 3.010646, 18.712049], [1.560956, 1.34097, 4.163041], [1.562426, 1.334426, 12.485951], [1.563896, 1.327882, 20.808861], [4.49496, 1.549971, 4.022127], [4.49643, 1.543427, 12.345037], [4.4979, 1.536883, 20.667947], [1.35051, 4.287485, 4.300783], [1.35198, 4.280941, 12.623693], [1.35345, 4.274397, 20.946603], [4.284514, 4.496486, 4.159869], [4.285984, 4.489942, 12.482779], [4.287454, 4.483398, 20.805689], [5.738394, 0.214871, 6.22514], [5.739864, 0.208327, 14.54805], [3.145304, 2.813722, 6.256681], [3.146774, 2.807178, 14.579591], [3.148244, 2.800634, 22.902501], [0.0, 0.0, -0.0], [0.00147, 5.837456, 8.32291], [0.00294, 5.830912, 16.64582], [2.92347, 2.915456, 8.32291], [2.92494, 2.908912, 16.64582], [0.000735, 5.840728, 4.161455], [0.002205, 5.834184, 12.484365], [0.003675, 5.82764, 20.807275], [2.922735, 2.918728, 4.161455], [2.924205, 2.912184, 12.484365], [2.925675, 2.90564, 20.807275], [2.957304, 0.033511, 2.075905], [2.958774, 0.026967, 10.398815], [2.960244, 0.020423, 18.721725], [0.178369, 3.10172, 2.084545], [0.179839, 3.095176, 10.407455], [0.181309, 3.088632, 18.730365], [2.888166, 5.803945, 6.247005], [2.889636, 5.797401, 14.569915], [5.667101, 2.735736, 6.238366], [5.668571, 2.729192, 14.561276], [5.670041, 2.722648, 22.884186], [1.343101, 1.564955, 24.680957], [1.343101, 1.564955, 32.949993], [1.343101, 1.564955, 41.21903], [4.298539, 1.3545, 24.956929], [4.298539, 1.3545, 33.225966], [4.298539, 1.3545, 41.495002], [4.294497, 1.372496, 0.001668], [1.553545, 4.453508, 24.953594], [1.553545, 4.453508, 33.22263], [1.553545, 4.453508, 41.491666], [4.508984, 4.243053, 25.229566], [4.508984, 4.243053, 33.498602], [4.508984, 4.243053, 41.767638], [4.504942, 4.261049, 0.274304], [0.165379, 0.216655, 27.02252], [0.165379, 0.216655, 35.291556], [0.165379, 0.216655, 43.560592], [2.689339, 2.744747, 27.02252], [2.689339, 2.744747, 35.291556], [2.689339, 2.744747, 43.560592], [1.343101, 1.564955, 29.364084], [1.343101, 1.564955, 37.63312], [1.343101, 1.564955, 45.902156], [4.298539, 1.3545, 29.088112], [4.298539, 1.3545, 37.357148], [4.298539, 1.3545, 45.626183], [1.553545, 4.453508, 29.091448], [1.553545, 4.453508, 37.360484], [1.553545, 4.453508, 45.62952], [4.508984, 4.243053, 28.815475], [4.508984, 4.243053, 37.084512], [4.508984, 4.243053, 45.353548], [5.686707, 5.591353, 22.888002], [5.686707, 5.591353, 31.157038], [5.686707, 5.591353, 39.426074], [5.686707, 5.591353, 47.69511], [3.162747, 3.063261, 31.157038], [3.162747, 3.063261, 39.426074], [3.162746, 3.063261, 47.69511], [0.004043, 5.826004, 24.955262], [0.004043, 5.826004, 33.224298], [0.004043, 5.826004, 41.493334], [2.926043, 2.904004, 24.955262], [2.926043, 2.904004, 33.224298], [2.926043, 2.904004, 41.493334], [2.922, 2.922, 0.0], [0.004043, 5.826004, 29.08978], [0.004043, 5.826004, 37.358816], [0.004043, 5.826004, 45.627852], [2.926043, 2.904004, 29.08978], [2.926043, 2.904004, 37.358816], [2.926042, 2.904004, 45.627852], [2.953408, 5.798427, 27.02252], [2.953408, 5.798427, 35.291556], [2.953408, 5.798427, 43.560592], [0.042612, 2.86442, 27.02252], [0.042612, 2.86442, 35.291556], [0.042612, 2.86442, 43.560592], [2.898676, 0.009581, 22.888002], [2.898676, 0.009581, 31.157038], [2.898676, 0.009581, 39.426074], [2.898676, 0.009581, 47.69511], [5.809474, 2.943588, 31.157038], [5.809474, 2.943588, 39.426074], [5.809474, 2.943588, 47.69511]]}, "structure_after_relaxing_A": {"symbols": ["O", "O", "O", "O", "O", "O", "O", "O", "O", "O", "O", "O", "O", "O", "O", "O", "O", "O", "O", "O", "O", "O", "O", "O", "O", "O", "O", "O", "O", "O", "O", "O", "O", "Zr", "Zr", "Zr", "Sn", "Sn", "Sn", "Sn", "Sn", "Zr", "Zr", "Zr", "Ba", "Ba", "Ba", "Pb", "Pb", "Pb", "Ba", "Ba", "Pb", "Pb", "Pb", "O", "O", "O", "O", "O", "O", "O", "O", "O", "O", "O", "O", "O", "O", "O", "O", "O", "O", "O", "O", "O", "O", "O", "O", "O", "O", "O", "O", "O", "O", "O", "O", "O", "O", "O", "O", "O", "O", "O", "Hf", "Hf", "Hf", "Hf", "Hf", "Hf", "Hf", "Hf", "Hf", "Hf", "Hf", "Hf", "Hf", "Ba", "Ba", "Ba", "Sr", "Sr", "Sr", "Ba", "Ba", "Ba", "Ba", "Sr", "Sr", "Sr"], "cell": [[5.844, 0.0, 0.0], [0.0, 5.844, 0.0], [0.004042, -0.017996, 49.76237]], "positions": [[1.326915, 1.593546, 49.532428], [1.544611, 1.390251, 8.318225], [1.545583, 1.379117, 16.60789], [4.436779, 1.525089, 8.461394], [4.427115, 1.509106, 16.768473], [1.651586, 4.526588, 49.704306], [1.410161, 4.305823, 8.184426], [1.405276, 4.295962, 16.523251], [4.302328, 4.440661, 8.327595], [4.303003, 4.431134, 16.669581], [0.070213, 5.729684, 2.100011], [0.108546, 5.616041, 10.42068], [0.131749, 5.646897, 18.741627], [2.998075, 2.91511, 2.075859], [2.701636, 3.01719, 10.389139], [2.680651, 2.967974, 18.705211], [1.533233, 1.371032, 4.193475], [1.562426, 1.334426, 12.485951], [1.552973, 1.313153, 20.896177], [4.456029, 1.507813, 4.120032], [4.49643, 1.543427, 12.345037], [4.439363, 1.469213, 20.720522], [1.45871, 4.390508, 4.278719], [1.35198, 4.280941, 12.623693], [1.319121, 4.235348, 20.892108], [4.388141, 4.402891, 4.083384], [4.285984, 4.489942, 12.482779], [4.306655, 4.444117, 20.70764], [5.73817, 0.18072, 6.229829], [5.739864, 0.208327, 14.54805], [3.16023, 2.83992, 6.261486], [3.146774, 2.807178, 14.579591], [3.136288, 2.983455, 22.885838], [-0.00719, 0.023656, -0.004542], [0.00147, 5.837456, 8.32291], [0.000657, 5.844622, 16.641265], [2.92347, 2.915456, 8.32291], [2.921494, 2.905472, 16.643511], [0.002151, 5.848067, 4.163878], [0.002205, 5.834184, 12.484365], [-0.001671, 5.842385, 20.807738], [2.845569, 2.90639, 4.168605], [2.924205, 2.912184, 12.484365], [2.946512, 2.89441, 20.804889], [2.901289, 0.014156, 2.101537], [2.958774, 0.026967, 10.398815], [2.95436, 0.020244, 18.711702], [-0.306364, 3.129586, 2.117805], [0.179839, 3.095176, 10.407455], [0.187338, 3.14479, 18.726616], [2.892675, 5.802889, 6.256946], [2.889636, 5.797401, 14.569915], [5.605889, 2.720354, 6.226062], [5.668571, 2.729192, 14.561276], [5.773674, 3.133561, 22.858872], [1.371133, 1.533292, 24.781449], [1.343101, 1.564955, 32.949993], [1.342661, 1.565199, 41.215232], [4.271696, 1.312044, 25.015663], [4.298539, 1.3545, 33.225966], [4.298128, 1.356669, 41.497454], [4.216543, 1.290312, 0.011554], [1.568341, 4.455322, 24.936542], [1.553545, 4.453508, 33.22263], [1.552625, 4.455012, 41.480623], [4.530241, 4.220618, 25.185365], [4.508984, 4.243053, 33.498602], [4.506941, 4.244744, 41.765593], [4.58592, 4.167222, 0.119768], [0.160025, 0.167207, 27.026844], [0.165379, 0.216655, 35.291556], [0.172148, 0.209141, 43.551298], [2.701091, 2.782183, 27.030733], [2.689339, 2.744747, 35.291556], [2.680985, 2.755892, 43.55191], [1.345823, 1.558493, 29.350786], [1.343101, 1.564955, 37.63312], [1.347395, 1.563727, 45.879569], [4.299949, 1.348998, 29.081581], [4.298539, 1.3545, 37.357148], [4.308411, 1.374121, 45.585458], [1.553648, 4.447871, 29.116699], [1.553545, 4.453508, 37.360484], [1.536619, 4.446228, 45.62915], [4.514407, 4.234948, 28.832287], [4.508984, 4.243053, 37.084512], [4.492747, 4.261791, 45.366281], [5.709437, 5.610927, 22.876093], [5.683722, 5.595432, 31.160767], [5.686707, 5.591353, 39.426074], [5.697687, 5.631924, 47.6827], [3.166305, 3.055582, 31.160706], [3.162747, 3.063261, 39.426074], [3.156733, 3.018973, 47.682246], [0.011898, 5.84953, 24.970964], [0.004043, 5.826004, 33.224298], [0.003016, 5.826273, 41.488216], [2.926408, 2.891024, 24.966134], [2.926043, 2.904004, 33.224298], [2.923323, 2.906158, 41.488115], [2.890067, 2.932985, -0.027666], [0.003569, 5.819081, 29.097916], [0.004043, 5.826004, 37.358816], [0.003712, 5.839046, 45.613593], [2.929272, 2.902946, 29.095772], [2.926043, 2.904004, 37.358816], [2.918473, 2.907033, 45.612596], [2.949424, 5.793394, 27.026785], [2.953408, 5.798427, 35.291556], [2.949466, 5.802131, 43.551409], [0.045273, 2.867618, 27.018645], [0.042612, 2.86442, 35.291556], [0.034034, 2.86693, 43.56046], [2.907681, 0.001523, 22.880453], [2.899913, 0.008616, 31.160067], [2.898676, 0.009581, 39.426074], [2.902279, 0.01676, 47.671376], [5.812245, 2.943585, 31.154722], [5.809474, 2.943588, 39.426074], [5.790481, 2.978292, 47.685752]]}}, "run_times": ["r²SCAN relaxation of a strained layer in the DFT code, 4 runs (20 atoms): 79 to 240 s each on 16 vCPUs (AMD EPYC, Intel Xeon).", "r²SCAN bands and permittivity of a strained layer in the DFT code, 2 runs (20 atoms): 123 to 155 s each on 16 vCPUs (AMD EPYC, Intel Xeon).", "r²SCAN, HSE06, dielectric-dependent hybrid and spin–orbit levels of a strained layer in the DFT code, 2 runs (20 atoms): 259 to 445 s each on 16 vCPUs (AMD EPYC, Intel Xeon).", "r²SCAN relaxation of the superlattice (120 atoms): 420 s on 16 vCPUs (Intel Xeon)."]}